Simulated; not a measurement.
{"formula": "CuGe2SiAs4", "space_group": "Fmm2", "property": "Bader charges", "method": {"name": "r²SCAN, with Bader's analysis of the density", "program": "our DFT code", "known_error": "In our tests on over 100 crystals, our DFT code's and VASP's mean charges of an element differed by 0.01 e in the median, and by about 0.3 e at most, in perchlorates, where our DFT code's match a calculation with all the electrons."}, "notes": ["A Bader charge is not an oxidation state: in a salt it's usually smaller, and in an alloy it also counts how the atoms share the space.", "Our own script averages the atoms' charges, and gives any maximum of the density on a bond between two like atoms of a non-metal or metalloid to those atoms.", "Electrons between the atoms, as in an electride, count as an atom's unless the density has a maximum there."], "structure": {"cell": {"a": 7.872, "b": 8.383, "c": 10.699}, "sites": [["Cu", "4a", 0, 0, 0], ["Ge", "8b", 0.25, 0.25, 0.2466], ["Si", "4a", 0, 0, 0.5006], ["As", "8c", 0, 0.2501, 0.8896], ["As", "8d", 0.2488, 0, 0.1225]], "relaxed_in": "r²SCAN", "starting_structure": "a calculated one from the Alexandria database"}, "values": {"mean_charges_e": {"Cu": 0.23, "Ge": 0.44, "Si": 1.13, "As": -0.56}, "mean_basin_volumes_Å3": {"Cu": 15.9, "Ge": 20.1, "Si": 14.9, "As": 26.3}}, "ground_state": {"method": "r²SCAN", "program": "our DFT code", "energy_above_hull_meV_per_atom": 73, "magnetic_order": "none"}, "run_times": {"this_property": ["Our DFT code, r²SCAN single point with Bader charges (8 atoms, 576 k-points): 53 s on 4 vCPUs (Intel Xeon)."]}}